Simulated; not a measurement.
{"formula": "Rb3BaNi2F9", "space_group": "P-3m1", "property": "electric field gradients and quadrupole couplings", "method": {"name": "r²SCAN+U (U = 2.4 eV on Ni)", "program": "our DFT code", "known_error": "In our tests on 74 crystals, none a known magnet or with a U, 83 quadrupole couplings lay typically 10% from the measured ones, but small ones can be far off, and in four salts with nearly degenerate d orbitals Fe's Mössbauer splittings were mostly 1.6 to 3 times too large."}, "notes": ["The gradients are for atoms at rest. Vzz is the tensor's principal value of largest size. A coupling is the size of eQVzz/h, for the isotope's tabulated quadrupole moment Q (Stone, IAEA, INDC(NDS)-0833, 2021). A site's number counts its element's sites in the structure's order.", "The gradient at Ni is less sure than the known error says. In our repeats of gradients over 0.3 × 10²¹ V/m² that passed our other checks, our DFT code's and VASP's sizes differed by over a quarter at 17 of 48 sites of Ni and 12 of 44 of Ir, against 4% of all others.", "The gradients are those of the magnetic state, whose order, uneven filling of the orbitals or slight distortion can give a site a gradient or an asymmetry that the structure's symmetry forbids. Where it makes a site's atoms differ, the largest is given. An NQR line leaves out the hyperfine field of that order, which would split it.", "The remaining notes are on the crystal's structure and ground state.", "In our tests on five chlorides and bromides, the gap in r²SCAN with a U was up to 1.5 eV too narrow. We have tested no fluoride, whose gap may be several eV too narrow.", "r²SCAN+U can choose the wrong magnetic order, or give one to a crystal that really has none."], "structure": {"cell": {"a": 5.993, "c": 8.094}, "sites": [["Rb", "1a", 0, 0, 0], ["Rb", "2d", "1/3", "2/3", 0.275], ["Ba", "1b", 0, 0, 0.5], ["Ni", "2d", "1/3", "2/3", 0.8551], ["F", "3e", 0.5, 0, 0], ["F", "6i", 0.1784, 0.8216, 0.7121]], "relaxed_in": "r²SCAN+U (U = 2.4 eV on Ni)", "starting_structure": "a calculated one from the Alexandria database"}, "values": {"sites": {"Rb1": {"Vzz_1e21_V_per_m2": 0.65, "asymmetry": 0.0, "Vzz_axis": "along c", "isotope": "87Rb", "quadrupole_coupling_size_MHz": 2.09, "highest_NQR_line_MHz": 1.05}, "Rb2": {"Vzz_1e21_V_per_m2": 3.26, "asymmetry": 0.0, "Vzz_axis": "along c", "isotope": "87Rb", "quadrupole_coupling_size_MHz": 10.5, "highest_NQR_line_MHz": 5.27}, "Ba": {"Vzz_1e21_V_per_m2": -20.0, "asymmetry": 0.0, "isotope": "137Ba", "quadrupole_coupling_size_MHz": 114, "highest_NQR_line_MHz": 57.0}, "Ni": {"Vzz_1e21_V_per_m2": 0.133, "asymmetry": 0.0, "isotope": "61Ni", "quadrupole_coupling_size_MHz": 0.52, "highest_NQR_line_MHz": 0.26}, "F1": {"Vzz_1e21_V_per_m2": 10.2, "asymmetry": 0.02}, "F2": {"Vzz_1e21_V_per_m2": 5.47, "asymmetry": 0.12}}}, "ground_state": {"method": "r²SCAN+U", "program": "our DFT code", "energy_above_hull_meV_per_atom": 60, "magnetic_order": "antiferromagnetic"}, "run_times": {"this_property": ["Our DFT code, r²SCAN+U single point with electric field gradients (15 atoms, 240 k-points, spin-polarised): 35 s on 16 vCPUs (Intel Xeon)."]}}